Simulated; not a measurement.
{"formula": "CeScSi", "space_group": "I4/mmm", "property": "Bader charges", "method": {"name": "r²SCAN, with Bader's analysis of an all-electron density by linearised augmented plane waves (LAPW), on the structure that was relaxed by PAW", "program": "The DFT code, after a first analysis in the DFT code", "known_error": "LAPW is used since a first analysis by PAW showed a very flat density between the atoms. There a small change of the density can create, remove or multiply the electrons outside the atoms, and the DFT code warns that even a small error or strain can change an atom's charge by over 1 e. We give no figure for LAPW's own error, and these values are for one functional, one volume and one k-mesh, and for its default basis. A larger basis can still change or remove a faint maximum."}, "notes": ["A Bader charge is not an oxidation state: in a salt it's usually smaller, and in an alloy it also counts how the atoms share the space.", "Our own script averages the atoms' charges, and gives any maximum of the density on a bond between two like atoms of a non-metal or metalloid to those atoms.", "Electrons between the atoms, as in an electride, count as an atom's unless the density has a maximum there.", "The remaining notes are on the crystal's structure and ground state.", "r²SCAN leaves the 4f electron of trivalent Ce at the Fermi level, which can make an insulator a metal. A partly filled 4f shell has several states in r²SCAN, and a calculation can end in one that is up to 0.1 eV per atom above the lowest.", "r²SCAN can give a metal moments that are too large, or that the real one lacks, and can choose the wrong order."], "structure": {"cell": {"a": 4.307, "c": 16.01}, "sites": [["Ce", "4e", 0, 0, 0.1777], ["Sc", "4c", 0, 0.5, 0], ["Si", "4e", 0, 0, 0.3798]], "relaxed_in": "r²SCAN", "starting_structure": "a measured one from the Crystallography Open Database"}, "values": {"mean_charges_e": {"Ce": 1.2, "Sc": 1.06, "Si": -2.2}, "mean_basin_volumes_Å3": {"Ce": 25.2, "Sc": 15.3, "Si": 33.2}, "electrons_outside_the_atoms_per_formula_unit": 0.05}, "ground_state": {"method": "r²SCAN", "program": "dft", "energy_above_hull_meV_per_atom": 4, "magnetic_order": "ferromagnetic"}, "notes_on_the_results": {"notes": ["The density has maxima away from the nuclei, whose 0.05 electrons per formula unit belong to no atom.", "The cell's one such maximum is faint: on the way to a nearby nucleus the density falls by only 0.027%. The charges of a formula unit's atoms add up to the electrons outside the atoms, and so depend on it too.", "A run by PAW on the same build, with a cutoff of 700 eV, has 0.05 electrons per formula unit outside the atoms, and the same charges within 0.01 e.", "The LAPW run was spin-polarised, and its cell of 6 atoms ended with an absolute magnetisation of 4.44 μB, for the first analysis's 4.41."]}, "run_times": {"this_property": ["r²SCAN single point with Bader charges (6 atoms, 576 k-points, spin-polarised): 68 s on 4 vCPUs (AMD EPYC).", "r²SCAN all-electron LAPW single point with Bader charges (6 atoms, 576 k-points, spin-polarised): 1.8 min on 4 vCPUs (Intel Xeon).", "r²SCAN single point with Bader charges (6 atoms, 576 k-points, spin-polarised, 700 eV cutoff): 49 s on 4 vCPUs (Intel Xeon).", "Together these used 15 vCPU-minutes."]}}